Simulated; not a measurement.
{"formula": "CaInF5", "space_group": "C2/c", "property": "point defect", "of": {"defect": "Ca on In's site"}, "method": {"name": "r²SCAN supercell at one k-point, searched from several starting structures in PBEsol, corrected for its size, and set against HSE06's band edges", "program": "VASP 6.6.1, with our DFT code for the band edges and the permittivity, and pydefect 0.10.1 for the correction", "known_error": "This sort of defect wasn't checked systematically, but donors' levels deeper than 0.1 eV were 0.4 eV from measured ones on average, and anion vacancies' 0.6 eV, and localised holes were up to 0.8 eV too deep; formation energies were 0.5 eV off for Schottky and Frenkel pairs, nearly all in halides, and a like calculation of neutral oxygen vacancies was 0.8 eV off."}, "notes": ["Charges from +3 to −1 were calculated, in a supercell of 70 atoms whose images lie 10.4 Å apart. There, at one mean-value k-point, away from Γ, VASP relaxed 15 defect structures with PBEsol, and then, with r²SCAN, the best at each charge that the defect held. A relaxation stops, often at its first step in the second functional, once it is predicted to gain under 4 meV more in the first or 8 meV in the second, and that gain is counted. One that runs out of steps may have up to 50 meV left. The size correction (after Kumagai and Oba) uses a static permittivity of 4.7 to 9.2 by axis.", "The remaining notes are on the crystal's structure and ground state.", "The gap of a halide in r²SCAN is typically 25 to 35% too narrow, by our tests."], "caution": "Some of these results are doubtful; see the notes after them.", "values": {"host_band_gap_eV": 7.37, "stable_charges": [0, -1], "further_charges_may_be_stable": true, "transition_levels": [{"charges": "0/-1", "above_valence_band_eV": 3.3, "below_conduction_band_eV": 4.07, "kind": "hole localised at the defect"}], "formation_energy_with_fermi_level_at_valence_band_top_eV": {"+1": 1.87, "0": 0.99, "-1": 4.3}, "formation_energy_with_fermi_level_in_mid_gap_eV": 0.61, "growth_for_these_energies": {"favours_the_defect": "most", "chemical_potentials_from_elements_at_0_K_eV": {"Ca": -10.55, "In": -7.95}, "in_equilibrium_with": ["the phases into which the crystal would decompose, in its place", "F₂ gas at 1000 K and 1 bar", "solid CaF₂ from the Materials Project", "solid InF₃ from the Materials Project"]}, "opposite_growth": {"chemical_potentials_from_elements_at_0_K_eV": {"Ca": -5.29, "In": -0.05}, "in_equilibrium_with": ["the phases into which the crystal would decompose, in its place", "solid CaF₂ from the Materials Project", "solid InF₂ from Alexandria"], "adds_to_formation_energy_eV": 2.63}, "unpaired_electrons": {"0": 1, "-1": 0}, "capture_of_a_carrier": {"charge_before": 0, "captures": "electron", "zero_phonon_line_eV": 4.07, "relaxation_energy_eV": 2.13, "mean_phonon_energy_meV": 35, "huang_rhys_factor": 60.3, "classical_barrier_to_nonradiative_capture_eV": 0.44, "emission_peak_if_radiative_eV": 1.94, "emission_width_at_300_K_eV": 0.84}}, "structure": {"cell": {"a": 9.325, "b": 6.735, "c": 7.945, "beta": 115.2}, "sites": [["Ca", "4e", 0, 0.4613, 0.25], ["In", "4a", 0, 0, 0], ["F", "4e", 0, 0.1044, 0.25], ["F", "8f", 0.0122, 0.3052, 0.9661], ["F", "8f", 0.2397, 0.025, 0.6255]], "relaxed_in": "r²SCAN", "starting_structure": "a calculated one, made by putting other elements into a structure from the Materials Project or the Crystallography Open Database and relaxing it with the learned potential PET-OMat"}, "ground_state": {"method": "r²SCAN", "program": "our DFT code", "energy_above_hull_meV_per_atom": 32, "magnetic_order": "none"}, "notes_on_the_results": {"notes": ["Aligned by the mean electrostatic potential, HSE06's valence-band top lies 1.06 eV below r²SCAN's, and its conduction-band bottom 0.37 eV above r²SCAN's, whose gap is 5.95 eV with the supercell's settings. Unless it is said below, a deep level stays put while those edges move, so its depth changes by that edge's shift.", "At the level (0/−1) the hole is localised on a single F (one with 2 Ca neighbours). Its energy is taken from the orbital that it empties, in the distorted cell with that orbital filled, since r²SCAN would spread it out, and moves with the valence-band top from r²SCAN to HSE06. It isn't known whether the defect can turn positive, since no starting structure put a second hole into the first one's distortion.", "At a charge of −1, it has 6 F at 2.16 to 2.24 Å, where In had 6 F at 2.03 to 2.11 Å. At a charge of 0 the defect has the localised hole. 92% of its orbital is on one F, with 6% on another F nearby. The first F's 2 bonds to Ca, of 2.10 to 2.16 Å, lengthen by between 0.31 and 0.40 Å. The angle between those two bonds closes from 173° to 148°.", "These energies put the crystal 32 meV per atom above its competing phases of other formulas, so it is taken as level with them, which narrows the chemical potentials' range or fixes them.", "At a charge of 0 the defect can capture an electron from the conduction-band bottom, which frees 4.07 eV. The atoms then move, by 6.2 amu^½ Å in mass-weighted distance, and give 2.13 eV to phonons, so the emission peaks at 1.94 eV. Of that relaxation, 0.59 eV is the correction for the cell's size, mostly for the ions' polarisation beyond it. The motion and its forces are only those within the cell. By the forces that set off that motion, the phonons' mean energy is 35 meV, and so the Huang–Rhys factor is 60. That makes the band 0.65 eV wide at half its height in the cold, and 0.84 eV at 300 K. The two states' parabolas cross 0.44 eV up, which is the classical barrier to capture without light. Any error in HSE06's gap passes into these energies. Stiff modes rule the phonons' mean energy, so the Huang–Rhys factor is a lower bound. The electron is taken from its band's edge, though by this method it first traps itself in this crystal, by 0.93 eV, which would lower the zero-phonon line by as much. In our tests in GaN, this method's emission peaks were 0.15 to 0.9 eV too low.", "By this method a hole also traps itself in the perfect crystal, by 1.83 eV, so no more than the rest of its depth binds it to the defect.", "F₂ is taken as no richer than at 1000 K and 1 bar, and all else is at 0 K. With the Fermi level less than 3.07 eV below the conduction-band bottom its energy is below zero, so it would form until it had pushed the Fermi level back.", "Only the nearest neighbours are listed, so longer bonds may be left out. HSE06 often makes so wide a gap too narrow, by a few tenths of an eV or, in the widest, by over 2 eV, so levels may lie further from one edge or both than is given, and one just inside the true gap may be missed. The edges' error also passes into the formation energies of charged states, and of those with a shallow or localised carrier.", "Another form of this crystal is 1 meV per atom lower, so this one may be unstable to a distortion that this supercell can't hold."]}, "run_times": {"this_property": ["Our DFT code, r²SCAN single point (14 atoms, 48 k-points): 11 s on 4 vCPUs (Intel Xeon).", "Our DFT code, HSE06 single point with band energies (14 atoms, 30 k-points, bands at 2 k-points): 34 s on 16 vCPUs (AMD EPYC).", "Our DFT code, r²SCAN single point with band energies (14 atoms, 98 k-points, bands at 4 k-points): 17 s on 4 vCPUs (Intel Xeon).", "Our DFT code, r²SCAN DFPT Γ-point phonons, permittivity and Born charges with their ground state (14 atoms, 48 k-points, further k-points of its own for the field's response): 26 s on 16 vCPUs (AMD EPYC).", "pydefect, finite-size charge corrections, 23 runs: 2 to 4 s each on 4 vCPUs, summing to 51 s.", "Its runs, timed or not, include those on the perfect crystal, and any on an element, but not those behind its hull of competing phases."]}}